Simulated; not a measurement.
{"material": "amorphous Al₅₄P₂₄Si₂₂ oxide", "family": "silicate glasses and oxynitrides", "design": {"base": "Al", "second": "Si", "second_percent": 22, "third": "P", "third_percent": 24, "fourth": null, "fourth_percent": 0, "nitrogen": 0}, "nominal_atomic_percent": {"Al": 18.95, "O": 64.91, "P": 8.42, "Si": 7.72}, "method": "One cell of this glass, which learned potentials quenched from the melt and DFT then relaxed. One cell's values scatter about the glass's. Springs kept the hot anions from pairing. So fast a quench leaves more disorder than a real glass has, and the composition may really crystallise or unmix. VASP then calculated the cells in r²SCAN+rVV10 at one k-point, without spin. A cell counts as relaxed if no force is over 0.15 eV/Å. A learned potential proposes how the ions follow a strain or a field, and directions in which it slides are pinned. That can leave one cell's modulus a fifth too high. The moduli are Voigt's averages, an upper bound. Neighbours are counted within 1.32 times the cation's usual distance to its three nearest anions, and their means are over the cations. The mean bond length averages each kind of bond's median. The formation energy is from the elements' crystals and molecules, whose runs had their own cutoff and k-meshes, with no correction. The electrons' responses are plain r²SCAN's. The spectrum is of independent electrons on a finer mesh, with the empty bands raised by HSE06's shift. Tauc's line is fitted where α is 30,000 to 200,000 per cm, and no gap is given where it ends well below the cells' lowest transitions. The index is at 633 nm, from ε∞ in a finite field, with that spectrum's dispersion.", "check_against_measurements": {"summary": "Against measurements on dense films and bulk glasses of oxides and oxynitrides, this method's mean error, and its root-mean-square error in a change, were: density 1% low and 5% (45 cases); Young's modulus 18% low and 21% (29 cases); index 1% high and 3% (34 cases); dielectric constant κ 3% low and 37% (76 cases); Tauc gap 13% low and 23% (31 cases, and 1 with no value). Over amorphous materials of all sorts, they were 1% high and 2% for 50 bond lengths, and 1% high and 13% for 53 coordination numbers. No formation energy or thermal conductivity was compared.", "properties": {"density": {"bar": "met", "least_change_taken_as_resolved": "12%"}, "Young's modulus": {"bar": "missed, with an error in a change of 21% (23% among films), against a bar of 11% and 64% for predicting no change", "least_change_taken_as_resolved": "26%"}, "refractive index": {"bar": "missed, with an error in a change of 4.1% among films, against a bar of 3.5% and 19% for predicting no change", "least_change_taken_as_resolved": "7%"}, "dielectric constant κ": {"bar": "missed, with an error in a change of 37% (45% among films), against a bar of 15% and 90% for predicting no change", "least_change_taken_as_resolved": "45%"}, "Tauc gap": {"bar": "missed, with an error in a change of 23%, against a bar of 9% and 39% for predicting no change", "least_change_taken_as_resolved": "26%"}, "mean bond length": {"bar": "missed, with an error in a change of 2.7% among films, against a bar of 2% and 22% for predicting no change", "least_change_taken_as_resolved": "4%"}, "mean coordination number": {"bar": "missed, with an error in a change of 13% (15% among films), against a bar of 10% and 69% for predicting no change", "least_change_taken_as_resolved": "17%"}}}, "atoms_in_the_cell": {"Al": 19, "O": 67, "P": 9, "Si": 8}, "density_g_per_cm3": 2.54, "youngs_modulus_gpa": 76.636, "mean_coordination": 4.167, "mean_bond_length_angstrom": 1.691, "formation_energy_ev_per_atom": -2.913, "static_dielectric_constant": 5.172, "refractive_index": 1.529, "tauc_gap_ev": 6.339, "bulk_modulus_gpa": 52.031, "shear_modulus_gpa": 30.544, "electronic_dielectric_constant": 2.309, "hse06_gap_between_levels_at_gamma_ev": 5.864, "failures": [], "structure_from_the_learned_potential": {"cubic_cell_side_angstrom": 11.073, "positions_angstrom": {"Al": [[6.123, 11.067, 10.927], [8.393, 7.635, 9.501], [0.093, 4.2, 4.9], [0.764, 10.591, 8.603], [2.344, 7.893, 9.087], [2.786, 4.962, 1.762], [3.271, 9.219, 3.997], [1.36, 10.785, 3.091], [1.209, 7.44, 2.798], [8.943, 2.178, 1.197], [10.527, 8.149, 7.634], [8.758, 5.369, 0.38], [4.025, 0.726, 2.164], [4.459, 6.01, 7.568], [2.891, 2.884, 4.115], [7.16, 8.704, 7.326], [5.033, 8.154, 9.792], [7.047, 2.029, 7.89], [7.399, 5.005, 8.515]], "O": [[5.843, 9.169, 0.044], [5.664, 4.455, 10.887], [6.857, 7.498, 6.123], [7.56, 3.03, 6.564], [6.309, 7.282, 1.642], [4.153, 4.886, 8.9], [4.775, 9.325, 4.909], [1.601, 3.526, 1.71], [5.0, 0.824, 5.372], [10.455, 5.37, 0.054], [3.231, 0.063, 0.68], [6.557, 7.96, 8.855], [3.24, 4.522, 0.101], [3.036, 4.658, 3.847], [9.419, 1.59, 10.749], [10.209, 5.241, 3.918], [10.203, 7.255, 9.323], [2.158, 9.474, 5.466], [7.775, 10.642, 10.497], [0.944, 2.866, 3.969], [10.756, 6.529, 6.801], [1.486, 4.956, 5.644], [3.751, 5.871, 5.976], [3.787, 2.315, 2.79], [1.587, 6.485, 9.743], [7.902, 5.854, 9.937], [10.332, 3.994, 6.389], [3.177, 2.384, 5.82], [8.49, 7.149, 4.113], [1.042, 8.827, 8.392], [6.504, 10.198, 6.754], [8.213, 0.942, 8.397], [10.288, 10.674, 9.314], [4.117, 8.213, 2.632], [1.712, 6.263, 1.739], [7.244, 5.092, 4.894], [0.905, 1.12, 2.121], [3.115, 10.934, 3.381], [10.887, 4.827, 8.646], [5.31, 3.346, 5.366], [6.074, 5.134, 7.264], [2.161, 0.102, 9.508], [8.094, 1.144, 2.274], [0.395, 10.973, 4.535], [4.708, 11.026, 9.758], [10.797, 9.143, 6.141], [2.208, 6.998, 4.332], [0.971, 0.08, 6.954], [8.694, 5.427, 7.475], [7.986, 3.673, 0.601], [5.219, 2.031, 7.518], [3.301, 9.055, 10.183], [6.195, 1.782, 10.927], [10.249, 2.925, 2.144], [4.597, 6.639, 10.629], [4.433, 5.745, 2.107], [6.911, 10.828, 4.207], [7.137, 3.372, 9.126], [10.523, 7.454, 2.847], [8.325, 7.961, 0.141], [8.678, 5.833, 2.064], [8.787, 8.533, 7.938], [3.937, 7.543, 8.294], [7.593, 9.559, 2.088], [1.629, 9.096, 2.822], [5.713, 6.848, 3.932], [5.693, 0.176, 1.788]], "P": [[2.628, 5.686, 4.966], [10.199, 5.204, 7.316], [0.821, 10.155, 5.781], [3.333, 10.657, 10.313], [9.507, 6.398, 3.196], [4.349, 5.152, 10.397], [5.063, 7.039, 2.532], [4.657, 2.105, 6.104], [0.635, 2.599, 2.369]], "Si": [[6.709, 3.23, 10.718], [7.095, 8.558, 0.938], [0.062, 6.009, 9.84], [7.121, 11.015, 2.629], [7.076, 6.708, 4.791], [8.954, 0.411, 9.741], [6.606, 4.145, 5.987], [5.807, 10.432, 5.333]]}}, "structure_relaxed_by_dft": {"cubic_cell_side_angstrom": 11.093, "positions_angstrom": {"Al": [[6.14, 11.086, 10.944], [8.405, 7.645, 9.516], [0.084, 4.216, 4.9], [0.772, 10.611, 8.62], [2.349, 7.913, 9.101], [2.782, 4.99, 1.76], [3.271, 9.221, 4.012], [1.369, 10.806, 3.105], [1.211, 7.459, 2.81], [8.957, 2.189, 1.197], [10.537, 8.17, 7.655], [8.776, 5.365, 0.373], [4.036, 0.701, 2.173], [4.476, 6.016, 7.581], [2.904, 2.889, 4.107], [7.171, 8.72, 7.342], [5.046, 8.159, 9.806], [7.045, 2.043, 7.909], [7.409, 5.011, 8.529]], "O": [[5.849, 9.185, 0.036], [5.654, 4.44, 10.949], [6.876, 7.519, 6.131], [7.572, 3.043, 6.589], [6.316, 7.308, 1.658], [4.205, 4.901, 8.931], [4.77, 9.345, 4.93], [1.617, 3.532, 1.715], [5.015, 0.826, 5.371], [10.471, 5.362, 0.039], [3.24, 0.025, 0.696], [6.565, 7.966, 8.867], [3.234, 4.577, 0.096], [3.054, 4.663, 3.856], [9.436, 1.583, 10.775], [10.172, 5.227, 3.935], [10.216, 7.261, 9.338], [2.149, 9.475, 5.476], [7.786, 10.658, 10.502], [0.952, 2.895, 3.967], [10.748, 6.556, 6.809], [1.465, 5.018, 5.612], [3.748, 5.85, 6.001], [3.8, 2.295, 2.791], [1.593, 6.51, 9.765], [7.91, 5.859, 9.958], [10.371, 4.013, 6.403], [3.196, 2.394, 5.812], [8.483, 7.156, 4.094], [1.038, 8.842, 8.415], [6.514, 10.214, 6.767], [8.215, 0.959, 8.421], [10.307, 10.705, 9.315], [4.14, 8.256, 2.633], [1.685, 6.268, 1.755], [7.246, 5.105, 4.895], [0.92, 1.13, 2.147], [3.126, 10.938, 3.393], [10.927, 4.855, 8.647], [5.332, 3.341, 5.368], [6.092, 5.152, 7.267], [2.163, 0.083, 9.549], [8.11, 1.151, 2.278], [0.403, 10.989, 4.554], [4.709, 11.059, 9.795], [10.813, 9.175, 6.173], [2.278, 7.025, 4.319], [0.995, 0.071, 6.97], [8.716, 5.413, 7.504], [8.009, 3.677, 0.592], [5.227, 2.03, 7.516], [3.324, 9.069, 10.187], [6.218, 1.778, 10.959], [10.284, 2.922, 2.127], [4.646, 6.648, 10.655], [4.419, 5.787, 2.115], [6.917, 10.834, 4.209], [7.119, 3.387, 9.149], [10.549, 7.44, 2.892], [8.329, 7.976, 0.132], [8.706, 5.856, 2.046], [8.796, 8.549, 7.96], [3.94, 7.542, 8.316], [7.608, 9.586, 2.076], [1.622, 9.115, 2.837], [5.708, 6.862, 3.941], [5.705, 0.167, 1.787]], "P": [[2.649, 5.702, 4.963], [10.219, 5.221, 7.326], [0.824, 10.171, 5.8], [3.341, 10.667, 10.343], [9.512, 6.398, 3.202], [4.372, 5.169, 10.428], [5.068, 7.069, 2.542], [4.672, 2.103, 6.1], [0.647, 2.61, 2.37]], "Si": [[6.714, 3.235, 10.746], [7.101, 8.575, 0.935], [0.067, 6.022, 9.858], [7.135, 11.036, 2.632], [7.076, 6.723, 4.797], [8.968, 0.413, 9.753], [6.621, 4.152, 5.993], [5.814, 10.447, 5.344]]}}, "run_times": ["melt and quench on the learned potential PET-MAD-S 1.6 (with VASP's single points, to correct its pressure), 6 runs (97 to 103 atoms): 3,899 to 9,218 s each on 4 vCPUs (AMD EPYC, Intel Xeon).", "r²SCAN+rVV10 relaxation in VASP, 6 runs (97 to 103 atoms): 270 to 427 s each on 16 vCPUs (AMD EPYC, Intel Xeon).", "r²SCAN response to a field in VASP, 4 runs (102 to 103 atoms): 1,084 to 2,346 s each on 16 vCPUs (AMD EPYC, Intel Xeon).", "r²SCAN response to a field in VASP (again, by damped steps, as the Born charges had missed their sum rule), 3 runs (102 to 103 atoms): 1,582 to 2,778 s each on 16 vCPUs (AMD EPYC).", "r²SCAN+rVV10 force constants in VASP, 4 runs (102 to 103 atoms): 581 to 768 s each on 16 vCPUs (AMD EPYC).", "r²SCAN+rVV10 elastic constants in VASP, 6 runs (97 to 103 atoms): 599 to 1,877 s each on 16 vCPUs (AMD EPYC, Intel Xeon).", "HSE06 levels in VASP, 4 runs (102 to 103 atoms): 97 to 225 s each on 16 vCPUs (AMD EPYC, Intel Xeon).", "r²SCAN optical spectrum in VASP, 4 runs (102 to 103 atoms): 417 to 1,060 s each on 16 vCPUs (AMD EPYC)."]}